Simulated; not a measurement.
{"subject": "Segregation of Ag in place of Al to the Σ3 (111)[1-10] symmetric tilt boundary of NiAl (CsCl type)", "series": ["Guests in place of Al at the Σ3 (111)[1-10] symmetric tilt boundary of NiAl (CsCl type), in which the guest changes", "Ag in place of Al at the grain boundaries of NiAl (CsCl type), in which the boundary changes"], "method": "Plane-wave PAW r²SCAN, at a cutoff of 480 eV, with no spin–orbit coupling, zero-point energy or entropy. The periodic cell has 128 sites and one guest for every 0.57 nm² of the boundary, 8.1 Å from its images. Its size is fixed, and its second boundary, whose atoms are held, is 13.6 Å away. The learned potential PET-MAD proposed forms at the boundary from 30 starts. r²SCAN relaxed 3 of those forms, mostly the likeliest to be lowest. The perfect crystal, in a cell of 128 sites, was searched likewise. Throughout, the perfect crystal included, the guest replaces one Al atom. It may prefer another sort of site, which isn't compared here. A guest beside a vacancy wasn't tried, and a large one may lie lower there. Relaxations ran to 0.015 eV/Å, looser than the program's default, on 6 k-points with a Gaussian smearing of 0.25 eV. Each energy is a single point on 35 k-points, at a smearing of 0.15 eV, with a search for lower electronic states, extrapolated to no smearing. In those the program solves a few k-points and interpolates to the rest, which isn't its default, and the search's trials take a coarser mesh. The other cells' meshes are about as dense. The other methods are such single points on r²SCAN's lowest structures, scaled to their own volume of NiAl: PBEsol (360 eV, lengths × 0.9993) and RPBE (360 eV, lengths × 1.0186). Neighbours are an element's atoms up to 1.25 times as far as its nearest. A segregation energy is a form's energy less that of the guest's lowest form in the perfect crystal, so a negative one means that the boundary binds it. Whether the guest would dissolve or precipitate isn't tested.", "known_errors": "In our tests on 6 cases in conducting compounds, twice the area moved the lowest segregation energy by 0.03 eV on average (3% of the mean size, and at most 0.05 eV), and the change in the work of separation by 0.02 eV on average (2% of the mean size, and at most 0.03 eV). Harder searches on other potentials found a form over 0.05 eV lower, in the bulk or at the boundary, in 1 of 20 random cases, and on the faces in 1 of 20. The wider cells were of NiAl, RuAl and TiN, the searches were in those, ZrN and TaN, and neither had a silicide or an antisite.", "lab_check": "Too few measurements could be compared to pass or fail our segregation energies in conducting compounds. Against the only one, a loosely measured free energy in NiAl, r²SCAN bound the guest too strongly, by 438% of the measured size.", "clean_boundary": {"method": "r²SCAN", "crystal": "CsCl type", "sigma": 3, "disorientation_deg": 60.0, "energy_J_m2": 0.834, "excess_volume_A": 0.34, "work_of_separation_J_m2": 3.69, "roomiest_hole_radius_A": 1.94, "roomiest_hole_radius_in_the_bulk_A": 1.6, "repeat_in_coincidence_cells": 1, "found_by": "A search of 665 trials on interatomic potentials, ranked by the learned PET-MAD, varied the grains' slide, the boundary's number of atoms and its repeat, at the crystal's composition. r²SCAN relaxed the lowest candidates, and this is the lowest of those that ended soundly, or the simplest that ties with it."}, "in_the_perfect_crystal": [{"form": "in place of Al", "r²SCAN": {"site_without_the_guest": {"neighbours": "8 Ni at a mean 2.48 Å and 6 Al at a mean 2.86 Å", "Voronoi_volume_A3": 11.7}, "guest_to_neighbours_A": {"Ni": [2.6, 2.6, 2.6, 2.6, 2.6, 2.6, 2.6, 2.6], "Al": [2.83, 2.83, 2.84, 2.84, 2.84, 2.84]}, "guest_Voronoi_volume_A3": 12.9, "largest_move_of_the_host_A": 0.12, "guest_Bader_charge_e": -0.45}}], "at_the_boundary": [{"form": "in place of Al, on the plane (the roomiest site)", "such_places_per_nm2": 7.04, "r²SCAN": {"site_without_the_guest": {"neighbours": "8 Ni at a mean 2.61 Å and 6 Al at a mean 2.93 Å", "Voronoi_volume_A3": 14.0}, "guest_to_neighbours_A": {"Ni": [2.68, 2.68, 2.69, 2.69, 2.69, 2.69, 2.69, 2.69], "Al": [2.88, 2.88, 2.88, 2.88, 2.88, 2.88]}, "guest_Voronoi_volume_A3": 14.5, "largest_move_of_the_host_A": 0.1, "guest_Bader_charge_e": -0.35, "segregation_energy_eV": -0.39}}, {"form": "in place of Al, 1.8 Å from the plane", "such_places_per_nm2": 14.08, "r²SCAN": {"site_without_the_guest": {"neighbours": "7 Ni at a mean 2.46 Å and 7 Al at a mean 3.01 Å", "Voronoi_volume_A3": 12.8}, "guest_to_neighbours_A": {"Ni": [2.51, 2.51, 2.51, 2.63, 2.63, 2.63, 2.75], "Al": [2.81, 2.81, 2.81, 3.06, 3.06, 3.06, 3.27]}, "guest_Voronoi_volume_A3": 14.0, "largest_move_of_the_host_A": 0.15, "guest_Bader_charge_e": -0.35, "segregation_energy_eV": -0.03}}, {"form": "in place of Al, 3.5 Å from the plane (the tightest site)", "such_places_per_nm2": 14.08, "r²SCAN": {"site_without_the_guest": {"neighbours": "8 Ni at a mean 2.47 Å and 6 Al at a mean 2.88 Å", "Voronoi_volume_A3": 11.6}, "guest_to_neighbours_A": {"Ni": [2.47, 2.55, 2.55, 2.55, 2.55, 2.62, 2.63, 2.63], "Al": [2.77, 2.77, 2.77, 2.95, 2.95, 2.95]}, "guest_Voronoi_volume_A3": 12.6, "largest_move_of_the_host_A": 0.15, "guest_Bader_charge_e": -0.47, "segregation_energy_eV": 0.11}}], "lowest_form": {"segregation_energy_eV": {"r²SCAN": -0.39, "PBEsol": -0.33, "RPBE": -0.35}, "agreement": "The methods agree on the sign. In r²SCAN, PBEsol and RPBE the boundary binds the guest. They span 0.06 eV, or 15% of the largest."}, "cohesion": {"method": "The cell is parted at the weakest cut that was found for the clean boundary (others may be as weak) by 13 Å of vacuum, with a dipole correction, and relaxed. The change in the work of separation is the guest's energy on the faces less that in its lowest form at the boundary (Rice and Wang's measure), so a positive one strengthens it and a negative one embrittles it. This is ideal brittle parting, with no plasticity, and it matters only as far as the guest gathers there. r²SCAN relaxed 3 of the potential's forms on the faces.", "lab_check": "Too few measurements could be compared to pass or fail our changes to cohesion in conducting compounds. r²SCAN had the right sign for 0 of 2 guests that mechanical tests find to strengthen NiAl's boundaries, or for 2 of 2 with the guest left where the cut finds it. No other compound was checked.", "doubts": ["Some of these results are doubtful; see the notes after them."], "with_the_guest_in_its_lowest_form_on_or_just_under_either_face": {"form": "in place of Al, 0.2 Å beyond the outermost plane of a face that ends in Al", "r²SCAN": {"site_without_the_guest": {"neighbours": "4 Ni at a mean 2.48 Å and 3 Al at a mean 2.79 Å"}, "guest_to_neighbours_A": {"Ni": [2.65, 2.65, 2.65, 2.65], "Al": [2.86, 2.86, 2.86]}, "largest_move_of_the_host_A": 0.11, "guest_Bader_charge_e": -0.11, "change_in_work_function_eV": -0.07, "segregation_energy_eV": -1.01}, "change_in_work_of_separation_eV_per_guest": {"r²SCAN": -0.62, "PBEsol": -0.45, "RPBE": -0.72}, "at_this_coverage": {"r²SCAN": {"J_m2": -0.17, "percent_of_the_clean_work": -4.7}}, "agreement": "The methods agree on the sign. In r²SCAN, PBEsol and RPBE it lowers the work of separation of the boundary. They span 0.27 eV, or 38% of the largest."}, "with_the_guest_left_where_that_cut_finds_it": "the same form", "notes_on_the_results": {"doubts": ["So its faces are metastable, and the value of a guest that disturbs them is unsure by up to about 0.7 eV."]}}, "structure": {"about": "The lowest form at the boundary, relaxed in r²SCAN, in Å, from the guest outwards. The boundary is normal to z.", "cell": [[8.1, 0.0, 0.0], [4.05, 7.015, 0.0], [0.0, 0.0, 27.127]], "atoms": "Ag 0.00 0.00 0.00; Ni 0.00 0.00 2.68; Ni 0.00 0.00 -2.68; Ni -2.08 1.20 1.20; Ni 0.00 -2.41 1.20; Ni -2.08 1.20 -1.20; Ni 0.00 -2.41 -1.20; Ni 2.09 1.20 -1.20; Ni 2.09 1.20 1.20; Al 0.00 2.31 1.73; Al 2.00 -1.15 1.73; Al 2.00 -1.15 -1.73; Al 0.00 2.31 -1.73; Al -2.00 -1.15 1.73; Al -2.00 -1.15 -1.73; Al 2.03 3.50 0.00; Al 4.05 0.00 0.00; Al 2.03 1.17 3.53; Al 2.03 1.17 -3.53; Al -2.03 1.17 3.53; Al 0.00 -2.35 3.53; Al -2.03 1.17 -3.53; Al 0.00 -2.35 -3.53; Ni -2.04 -3.50 -2.60; Ni -4.05 -0.02 2.60; Ni -4.05 -0.02 -2.60; Ni -2.04 -3.50 2.59; Ni -4.05 -2.34 -1.18; Ni -4.05 -2.34 1.18; Ni 0.00 2.34 4.28; Ni 2.02 -1.17 4.28; Ni 0.00 2.34 -4.28; Ni 2.02 -1.17 -4.28; Ni -2.03 -1.17 -4.28; Ni -2.03 -1.17 4.28; Al 4.05 2.34 1.81; Al 4.05 2.34 -1.81; Al -0.01 0.00 5.13; Al -0.01 0.00 -5.13; Al -4.05 -2.34 -3.52; Al -4.05 -2.34 3.52; Ni 4.05 2.34 4.32; Ni 4.05 2.34 -4.32; Ni 2.02 1.17 5.98; Ni 2.02 1.17 -5.98; Ni -2.04 1.17 5.98; Ni -0.01 -2.35 5.98; Ni -2.04 1.17 -5.98; Ni -0.01 -2.35 -5.98; Al 2.02 3.50 5.12; Al 4.04 0.00 5.12; Al 2.02 3.51 -5.12; Al 4.04 0.00 -5.12; Al 6.07 3.50 0.00; Al -0.01 2.34 6.78; Al 2.02 -1.17 6.78; Al -0.01 2.34 -6.78; Al 2.02 -1.17 -6.78; Al -2.03 -1.17 6.78; Al -2.03 -1.17 -6.78; Ni -6.06 -3.50 -2.60; Ni -6.06 -3.50 2.60; Ni -4.06 -2.34 -5.97; Ni -4.06 -2.34 5.97; Ni -0.01 0.00 -7.59; Ni -0.01 0.00 7.59; Al 4.04 2.33 6.80; Al 4.04 2.33 -6.80; Ni 4.04 -0.01 7.60; Ni 2.02 3.51 7.60; Ni 2.02 3.51 -7.60; Ni 4.04 -0.01 -7.60; Al 6.07 3.51 5.12; Al 6.07 3.51 -5.12; Al 2.02 1.17 8.45; Al 2.02 1.17 -8.45; Al -2.03 1.17 8.45; Al -0.01 -2.34 8.45; Al -2.03 1.17 -8.45; Al -0.01 -2.34 -8.45; Ni -0.01 2.34 9.27; Ni 2.02 -1.17 9.27; Ni -0.01 2.34 -9.27; Ni 2.02 -1.17 -9.27; Ni -2.03 -1.17 9.27; Ni -2.03 -1.17 -9.27; Al -4.06 -2.34 8.45; Al -4.06 -2.34 -8.45; Al -0.01 0.00 10.04; Al -0.01 0.00 -10.04; Ni 6.07 3.50 7.60; Ni 6.07 3.51 -7.60; Ni 4.04 2.33 9.28; Ni 4.04 2.33 -9.28; Al 2.02 3.50 10.04; Al 4.04 -0.01 10.04; Al 4.04 -0.01 -10.04; Al 2.02 3.50 -10.04; Ni 2.02 1.16 10.98; Ni 2.02 1.16 -10.98; Ni -2.04 1.16 10.98; Ni -0.01 -2.34 10.98; Ni -2.04 1.16 -10.98; Ni -0.01 -2.34 -10.98; Ni -4.06 -2.34 10.98; Ni -4.06 -2.34 -10.98; Al -0.01 2.33 11.80; Al 2.01 -1.18 11.80; Al -0.01 2.33 -11.80; Al 2.01 -1.18 -11.80; Al -2.04 -1.18 11.80; Al -2.04 -1.18 -11.80; Al 6.07 3.50 10.04; Al 6.07 3.50 -10.04; Ni -0.01 -0.01 12.38; Ni -0.01 -0.01 -12.38; Al 4.04 2.33 11.80; Al 4.04 2.33 -11.80; Ni 2.01 3.50 12.38; Ni 4.04 -0.01 12.38; Ni 2.01 3.50 -12.38; Ni 4.04 -0.01 -12.38; Al 2.01 1.16 13.56; Al -0.01 -2.34 13.56; Al -2.04 1.16 13.56; Ni 6.06 3.50 12.38; Ni 6.06 3.50 -12.38; Al -4.06 -2.34 13.56"}, "run_times": ["relaxations with the learned potential PET-MAD, which propose the guest's sites, 3 runs (128 atoms): 54 to 79 s each on 16 vCPUs (AMD EPYC, Intel Xeon).", "r²SCAN relaxation, 13 runs (128 atoms): 86 to 553 s each on 8 vCPUs (AMD EPYC, Intel Xeon, Intel Xeon 6975P-C).", "r²SCAN single point, with a search for lower electronic states, in the DFT code (128 atoms): 30 s on one H200.", "r²SCAN single point, with a search for lower electronic states, in the DFT code, 2 runs (128 atoms): 35 to 52 s each on one H100.", "PBEsol stresses of the perfect crystal, for its lattice, in the DFT code (2 atoms): 5 s on 16 vCPUs (AMD EPYC).", "PBEsol single point, with a search for lower electronic states, in the DFT code (128 atoms): 22 s on one H200.", "PBEsol single point, with a search for lower electronic states, in the DFT code, 4 runs (128 atoms): 56 to 357 s each on 16 vCPUs (AMD EPYC, Intel Xeon).", "RPBE stresses of the perfect crystal, for its lattice, in the DFT code (2 atoms): 7 s on 16 vCPUs (AMD EPYC).", "RPBE single point, with a search for lower electronic states, in the DFT code, 2 runs (128 atoms): 18 to 26 s each on one H100.", "RPBE single point, with a search for lower electronic states, in the DFT code, 4 runs (128 atoms): 88 to 552 s each on 16 vCPUs (AMD EPYC, Intel Xeon).", "r²SCAN single point, with a search for lower electronic states, in the DFT code, 5 runs (128 atoms): 340 to 706 s each on 16 vCPUs (AMD EPYC, Intel Xeon).", "PBEsol single point, with a search for lower electronic states, in the DFT code (128 atoms): 24 s on one H100."]}